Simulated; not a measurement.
{"property": "binding energies and charge levels of a defect pair", "host": "In₀.₅Ga₀.₅As, with In and Ga in alternate (001) planes (the real alloy is mostly random)", "formula": "InGaAs2", "space_group": "P-4m2", "defect": "Si on a site of In next to an interstitial H", "symbol": "Si_In–H_i", "method": "The defects' values and the gaps are calculated by DFT, and not measured. The main ones are the hybrid HSE06's, with r²SCAN's beside them where those were obtained. The program is the DFT code (and for some runs version 0.2.0), a plane-wave PAW code, at 420 eV, with one mean-value k-point in each supercell. In every functional the cell is held at r²SCAN's lattice, and the host's sites and the distances between them are r²SCAN's. At each charge r²SCAN relaxed many starts in the small cell (sites, bonds made or broken, spins and random moves), and the best of those in the main cell. HSE06 then relaxed the best few at the charges that might be stable, with further starts where a carrier might settle on one atom. In the main cell the lowest states' energies add r²SCAN's change from that k-point to a 2×2×2 mesh. Charged cells have Kumagai and Oba's correction (Phys. Rev. B 89, 195205), by our own code, with the static permittivity. Band edges are the perfect crystal's in the same functional, a hybrid's from a coarse mesh plus r²SCAN's change to a fine one, and they aren't shifted to the measured gap. As a check of the size, r²SCAN's lowest structures were relaxed again in the large cell. There is no spin–orbit coupling, dispersion term or vibrational energy. Each run's spin is collinear and fixed. Open shells with no net spin were tried only on dangling bonds in a covalent crystal, or where some moments had turned over by themselves. Holes on separate anions were mostly tried only with parallel spins, so their net spin is undecided.", "known_error": "Against 60 measured levels of pairs, most of them in Si and none a deep one in an oxide, this method's HSE06 missed by 0.09 eV on average and by at most 0.42, so close levels or spins may be in the wrong order, and 14 of the 60 came out metastable or at or beyond a band's edge. Against 18 measured binding energies HSE06 missed by 0.21 eV on average and by at most 0.74, nearly always binding too strongly. Other functionals' values weren't checked against measurements. Levels in wide-gap oxides and nitrides are probably less sure, since they move with the share of exact exchange. The large cell moved about 95% of r²SCAN's levels and bindings by 0.09 eV or less, though it tends to move a layered host's further. Searching 61 defects again, with three times the random moves, found a lower state in HSE06 for 5 of them, by 0.2 to 0.5 eV, and at 7 of 183 stable charges.", "definitions": "The two parts are nearest neighbours of their kinds of site, and an interstitial lies beside its partner or on an atom beside it. A binding energy is the separate parts' energy less the pair's, so it's positive where they attract. At a fixed charge the parts share it in the cheapest way that their counted states allow, which may leave a hole (h⁺) or an electron (e⁻) to the crystal. At a given Fermi level each has its own stable charge, and electrons come and go at that level. A neutral defect is the lowest of its neutral state and its charged ones with their carriers given to the crystal, at the band's edge or self-trapped. Each charge has the lowest sites, shape and spin that were found for it, so a level may join states on unlike sites. Levels are thermodynamic. Stable charges, structures and unlabelled values are HSE06's. A level at or just beyond an edge is of a localised state, and may lie inside the real gap, above all where HSE06's is too narrow. Another functional's values are for the same charges, from its own valence band, and may lie outside its own gap. They're left out where no such state was obtained in it, or its lowest isn't counted. A state isn't counted if a carrier has over 30% of its weight spread on the far half of the atoms, so shallow, hydrogen-like levels are missing, and such a donor or acceptor shows as charged across the gap. Nor is one in which the host breaks down at an extreme charge, by joining its anions with more holes than the parts bring or by further atoms leaving their sites, though most that have a milder charge's shape do count, as do most pairs with v_O at +2. Such states weren't searched in full. A state's energy is its cell's less the perfect cell's, with its electrons exchanged at the valence band's top and no reservoir for its atoms. Its nearest atoms are in Å from its middle. An atom's moment is the spin in its share of the cell, which can be a neighbour's dangling bond's. A small v is a vacancy.", "notes_with_values_in_HSE06_unless_they_name_another_method": [], "band_gap_eV": {"HSE06": 0.63, "r2SCAN": 0.29}, "binding_energies": {"at_fixed_charge": [{"reaction": "Si_In(+1) + H_i(+1) → Si_In–H_i(+2)", "binding_eV": {"HSE06": -0.17, "r2SCAN": -0.17, "r2SCAN_in_the_large_cell": -0.18}}, {"reaction": "Si_In(+1) + H_i(+1) + 2 e⁻ → Si_In–H_i(0)", "binding_eV": {"HSE06": 0.44}}], "by_fermi_level_in_HSE06": [{"fermi_level": "the valence band's top", "reaction": "Si_In(+1) + H_i(+1) → Si_In–H_i(+2)", "binding_eV": {"HSE06": -0.17}}, {"fermi_level": "mid-gap", "reaction": "Si_In(+1) + H_i(+1) → Si_In–H_i(+2)", "binding_eV": {"HSE06": -0.17}}, {"fermi_level": "the conduction band's bottom", "reaction": "Si_In(+1) + H_i(+1) + 2 e⁻ → Si_In–H_i(0)", "binding_eV": {"HSE06": 0.44}}], "between_neutral_defects_in_HSE06": {"binding_eV": {"HSE06": 0.44}, "with_their_carriers_in_the_crystal": ["Si_In(+1)", "H_i(+1)"]}}, "stable_charges_in_HSE06": [2, 0], "charge_transition_levels": [{"transition": "(+2/0)", "above_valence_band_eV": {"HSE06": 0.32, "r2SCAN": 0.11, "r2SCAN_in_the_large_cell": 0.11}, "below_conduction_band_in_HSE06_eV": 0.31}], "parts_alone": {"Si_In": {"stable_charges_in_HSE06": [1], "charge_transition_levels": []}, "H_i": {"stable_charges_in_HSE06": [1], "charge_transition_levels": []}}, "states": [{"method": "HSE06, with r²SCAN's change to the finer mesh in its energy", "charge": 2, "stable_for_fermi_levels_eV": [0.0, 0.32], "net_spin_μB": 0, "structure": "One Si lies on a 4-fold site of In, with 4 As at 2.38 to 2.41 Å and 1 H at 3.00 Å. One H lies between the sites, with 1 As at 1.53 Å. Those two atoms are 3.00 Å apart. Of the host's other atoms, these have drawn apart: As–Ga from 2.48 to 3.62 Å.", "energy_eV": {"HSE06": 4950.373}, "of_which_Kumagai_Oba_correction_eV": 0.281, "nearest_atoms": ["Si 0.47 -0.90 -1.10", "H -0.47 0.90 1.10", "As 0.76 1.09 0.22", "Ga -2.19 1.30 2.30", "As 2.38 -0.85 -2.52", "As -1.51 -0.82 -2.46", "As 0.41 -2.73 0.46", "As -1.70 -0.82 3.38", "Ga 2.64 1.21 1.97", "In 0.40 3.41 -1.09", "As -3.88 1.29 0.58", "As -1.69 3.40 3.39"], "next_state_found": {"method": "HSE06, with r²SCAN's change to the finer mesh in its energy", "higher_by_eV": {"HSE06": 0.16}, "net_spin_μB": 0, "structure": "One Si lies on a 4-fold site of In, with 4 As at 2.39 to 2.42 Å and 1 H at 2.98 Å. One H lies between the sites, with 1 As at 1.52 Å. Those two atoms are 2.98 Å apart. Of the host's other atoms, these have drawn apart: As–In from 2.62 to 3.61 Å."}}, {"method": "HSE06, with r²SCAN's change to the finer mesh in its energy", "charge": 1, "stable_for_fermi_levels_eV": null, "net_spin_μB": 1, "structure": "One Si lies 0.41 Å from a 4-fold site of In, with 1 H at 1.54 Å and 3 As at 2.37 to 2.40 Å. One H lies between the sites, with 1 Si at 1.54 Å and 1 As at 1.93 Å. Those two atoms are 1.54 Å apart. Its largest moments, in μB, are 0.49 on As, 0.14 on H and 0.11 on Si.", "energy_eV": {"HSE06": 4951.096}, "of_which_Kumagai_Oba_correction_eV": 0.059}, {"method": "HSE06, with r²SCAN's change to the finer mesh in its energy", "charge": 0, "stable_for_fermi_levels_eV": [0.32, 0.63], "net_spin_μB": 0, "structure": "One Si lies 0.69 Å from a 4-fold site of In, with 1 H at 1.53 Å and 4 As at 2.39 to 2.90 Å. One H lies between the sites, with 1 Si at 1.53 Å, 1 In at 2.62 Å, 2 Ga at 2.69 Å and 4 As at 2.76 to 3.09 Å. Those two atoms are 1.53 Å apart.", "energy_eV": {"HSE06": 4951.017}, "of_which_Kumagai_Oba_correction_eV": 0, "nearest_atoms": ["Si 0.00 0.64 0.42", "H 0.00 -0.64 -0.42", "As -2.02 1.23 -0.72", "As 2.02 1.23 -0.72", "As 0.00 -0.79 2.37", "In 0.00 -2.94 0.83", "Ga 2.07 -0.86 -2.12", "Ga -2.07 -0.86 -2.12", "As 0.00 2.95 2.18", "As 0.00 -0.86 -3.50", "As -2.07 -2.95 -0.77", "As 2.07 -2.95 -0.77"]}], "search": {"charges_tried": [-2, -1, 0, 1, 2, 3, 4], "r2SCAN_relaxations_in_the_small_cell": 355, "r2SCAN_relaxations_in_the_main_cell": 34, "HSE06_relaxations": 8}, "host_crystal": {"lattice": "relaxed in r²SCAN", "primitive_cell_Å": ["4.1527 0.0000 0.0000", "0.0000 4.1527 0.0000", "0.0000 0.0000 5.9236"], "atoms_Å": ["In 0.0000 0.0000 0.0000", "Ga 2.0764 2.0764 2.9618", "As 0.0000 2.0764 1.5987", "As 2.0764 0.0000 4.3249"], "static_permittivity_in_r2SCAN_xx_yy_zz": [13.7, 13.7, 13.3], "supercells": {"small": {"atoms": 64, "nearest_image_Å": 11.7}, "main": {"atoms": 216, "nearest_image_Å": 17.6, "matrix": [[3, -3, 0], [3, 3, 0], [0, 0, 3]], "k_point": [0.23, -0.23, -0.25]}, "large": {"atoms": 408, "nearest_image_Å": 24.2}}}, "run_times": ["search of many r²SCAN relaxations, four at a time, in the small cell, 11 runs (64 to 65 atoms): 1,342 to 2,794 s each on 16 vCPUs (AMD EPYC).", "r²SCAN relaxation, in the main cell, 35 runs: 7 to 22 s each on one H100.", "HSE06 band edges, in the primitive cell (4 atoms): 13 s on 32 vCPUs (AMD EPYC).", "r²SCAN band edges, in the primitive cell, 2 runs (4 atoms): 5 to 14 s each on 32 vCPUs (AMD EPYC).", "HSE06 relaxation, in the main cell, 9 runs: 20 to 53 s each on one H100.", "r²SCAN single point, in the main cell on 2×2×2 k-points, 11 runs: 12 to 23 s each on one H100.", "r²SCAN single point, in the main cell, 5 runs: 5 to 9 s each on one H100.", "r²SCAN relaxation, in the large cell, 3 runs: 15 to 18 s each on one H100."]}